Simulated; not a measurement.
{"material": "Al0.67Sc0.33N with Be on 8.33% of the cation sites and O on 8.33% of the anion sites, stress-free", "series": ["Wurtzites with 4 Be on cation sites and 4 O on anion sites, in a cell of 48 formula units, stress-free: the host changes", "Al0.67Sc0.33N with 4 X on cation sites and 4 O on anion sites, in a cell of 48 formula units, stress-free: the element X changes", "Al0.67Sc0.33N with n Be on cation sites and n O on anion sites, in a cell of 48 formula units, stress-free: the number n changes"], "method": "Plane-wave PAW DFT in our DFT code, with static nuclei, in a neutral periodic cell of 48 formula units, Al28Sc16Be4N44O4. Structures were searched with the learned potential PET-MAD, which also proposed the steps, and relaxed on r²SCAN+rVV10's forces at the k-point (¼, ¼, ¼). Values in r²SCAN, PBEsol and LDA are each relaxed again in that functional, on its own lattice, and HSE06's are single points on the r²SCAN+rVV10 structures. Energies, gaps and charges are taken on four k-points that include Γ, after a search for lower electronic states, which also tries spin in the main method, and in the others if the gap is narrow. A gap is between the last filled and the first empty level there, a defect's included. The smooth cutoff is centred at 570 eV, or 510 eV in HSE06. The cell's size and c/a are free, and it keeps its hexagonal shape. The cations are in one fixed quasi-random arrangement. Coordinations are Hoppe's effective ones, with their weighted bond lengths. The dopants' and vacancies' sites aren't searched again in the reversed state, so it can differ in energy. Uniform reversal is a climbing elastic band on which the columns of atoms along c are held in step. The atoms are otherwise free. A barrier is its top over the starting state. That top wasn't tested for a second unstable direction, so a lower way may lie beside it. The polarisation is half the charge that a reversal moves along c, by Berry phases. Those phases, and the images' and the reversed state's energies, are at (¼, ¼, ¼). The steepest slope is the field along c at which the band's own path would run downhill throughout. Nothing is relaxed in a field, so it only estimates the intrinsic coercive field. Real films switch by nuclei and moving walls, at lower fields. The free path holds no atoms, and its barrier depends on the cell's size. It was searched with PET-MAD, on which its way between the saddles rests. The other methods have only the saddle that is highest in the main one.", "known_errors": ["The checks against measurements give mean differences, for r²SCAN+rVV10 unless another method is named. Our marks were set beforehand. A value's is in brackets, and changes between compositions or stresses have to be within 50% of their size, with 80% going the right way.", "The polarisation, against the remanent one of AlScN, AlBN, AlYN, AlGdN, GaScN and ZnMgO films: 7% off on 15 values (mark 10%); the changes are 37% off; 6 of 6 go the right way. This met our marks.", "The steepest slope of a uniform reversal's energy against its polarisation, in stress-free cells, against alloy films' coercive fields: 4.0 times as large on 9 values (mark 50%). This missed our marks. In clamped AlScN it's 6 times. Films switch by nuclei and moving walls.", "That slope's relative changes, against those of coercive fields: the changes are 39% off; 12 of 14 go the right way. This met our marks.", "Barriers have no measured values. Other dopants weren't checked, nor the effects of vacancies.", "VASP's r²SCAN+rVV10 differs by 1% on 6 barriers (of 228 meV per formula unit on average).", "In undoped crystals, on 24 barriers (of 409 meV per formula unit on average), the differences from the RPA are 3% for r²SCAN+rVV10, 4% for r²SCAN, 8% for PBEsol, 4% for LDA and 2% for HSE06.", "The free path is searched twice, the second time harder, and the lower sound one is kept. ", "Our DFT code warns that the Berry phases' mesh is coarse, but 2×2×4 k-points changed 7 polarisations by 0.2% at most.", "Another quasi-random arrangement of the dopants changed 12 uniform barriers by 4% on average, and 19 meV per formula unit at most."], "starting_state": {"r²SCAN+rVV10": {"a_A": 3.255, "c_A": 4.948, "c_over_a": 1.52, "mean_u": 0.3986, "least_and_most_buckling_of_a_column_A": [0.0, 0.76], "volume_per_cation_site_A3": 22.7, "by_element": {"Al": {"coordination": 4.0, "bond_A": 1.898, "bader_charge_e": 2.5}, "Sc": {"coordination": 4.1, "bond_A": 2.074, "bader_charge_e": 1.9}, "Be": {"coordination": 2.9, "bond_A": 1.706, "bader_charge_e": 1.73}, "N": {"coordination": 3.6, "bond_A": 1.916, "bader_charge_e": -2.29}, "O": {"coordination": 3.1, "bond_A": 1.903, "bader_charge_e": -1.55}}}, "gap_eV": {"r²SCAN+rVV10": 3.35, "HSE06": 4.22}}, "uniform_reversal": {"by the layered hexagonal structure": {"motion": "Each buckled layer flattens, and buckles the other way.", "barrier_meV_per_formula_unit": {"r²SCAN+rVV10": 90.9, "r²SCAN": 101.1, "PBEsol": 58.4, "LDA": 50.5, "HSE06": 92.6}, "polarisation_uC_per_cm2": {"r²SCAN+rVV10": 103.4, "r²SCAN": 104.4, "PBEsol": 100.8, "LDA": 100.4}, "steepest_slope_as_a_field_there_and_back_MV_per_cm": {"r²SCAN+rVV10": [11.5, 12.4], "r²SCAN": [12.9, 13.6], "PBEsol": [8.0, 9.0], "LDA": [7.1, 8.2]}, "reversed_state's_energy_meV_per_formula_unit": {"r²SCAN+rVV10": 4.7, "r²SCAN": 5.9, "PBEsol": 2.7, "LDA": 1.8}, "r²SCAN+rVV10": {"anions'_mean_travel_against_the_cations_A": 1.008, "effective_charge_of_an_anion_over_that_travel_e": -2.91, "images": {"charge_switched_uC_per_cm2": [0.0, 6.7, 16.0, 28.6, 46.2, 69.9, 98.2, 122.4, 152.5, 174.6, 189.7, 199.8, 206.8], "energy_meV_per_formula_unit": [0.0, 5.1, 19.0, 39.1, 61.2, 77.5, 86.8, 90.4, 78.2, 51.5, 26.0, 9.7, 4.7], "largest_force_left_eV_per_A": 0.03}}, "top": {"r²SCAN+rVV10": {"a_A": 3.378, "c_A": 4.365, "c_over_a": 1.292, "mean_u": 0.5176, "least_and_most_buckling_of_a_column_A": [-0.23, -0.04], "volume_per_cation_site_A3": 21.57, "by_element": {"Al": {"coordination": 4.3, "bond_A": 1.949, "bader_charge_e": 2.51}, "Sc": {"coordination": 4.7, "bond_A": 2.096, "bader_charge_e": 1.89}, "Be": {"coordination": 3.2, "bond_A": 1.786, "bader_charge_e": 1.74}, "N": {"coordination": 4.2, "bond_A": 1.975, "bader_charge_e": -2.3}, "O": {"coordination": 3.0, "bond_A": 1.935, "bader_charge_e": -1.56}}}, "gap_eV": {"r²SCAN+rVV10": 2.0, "HSE06": 2.84}}}}, "lowest_free_path_found": {"search": "PET-MAD relaxed 10 paths, towards 1 reversed state. The one that was kept, by its r²SCAN+rVV10 top, began as the route by the layered hexagonal structure, taken by single columns. It has 20 high summits in PET-MAD, of which r²SCAN+rVV10 refined 2.", "barrier_meV_per_formula_unit": {"r²SCAN+rVV10": 48.9, "r²SCAN": 48.7, "PBEsol": 43.2, "LDA": 41.9, "HSE06": 47.0}, "r²SCAN+rVV10": {"barrier_eV_per_cell": 2.35, "barrier_over_the_lowest_uniform_one": 0.54, "columns_at_the_top": {"under a fifth of the way": 9, "on their way": 3, "over four fifths of the way": 12}}, "top": {"r²SCAN+rVV10": {"a_A": 3.27, "c_A": 4.906, "c_over_a": 1.5, "mean_u": 0.5099, "least_and_most_buckling_of_a_column_A": [-0.65, 0.69], "volume_per_cation_site_A3": 22.71, "by_element": {"Al": {"coordination": 3.9, "bond_A": 1.893, "bader_charge_e": 2.5}, "Sc": {"coordination": 4.2, "bond_A": 2.088, "bader_charge_e": 1.91}, "Be": {"coordination": 3.4, "bond_A": 1.759, "bader_charge_e": 1.74}, "N": {"coordination": 3.7, "bond_A": 1.921, "bader_charge_e": -2.3}, "O": {"coordination": 3.2, "bond_A": 1.902, "bader_charge_e": -1.58}}}, "gap_eV": {"r²SCAN+rVV10": 3.16, "HSE06": 4.03}}}, "changes": {"from": "AlN with Sc on 33.3% of the cation sites, stress-free", "the barrier to uniform reversal by the layered hexagonal structure, in meV per formula unit": {"r²SCAN+rVV10": 9.1, "r²SCAN": 9.9, "PBEsol": 5.7, "LDA": 4.5, "HSE06": 12.3, "methods_agree_on_the_sign": "yes"}, "the barrier on the lowest free path found, in meV per formula unit": {"r²SCAN+rVV10": -11.1, "r²SCAN": -9.4, "HSE06": -9.9, "methods_agree_on_the_sign": "yes"}, "the polarisation that reverses by the layered hexagonal structure, in μC/cm²": {"r²SCAN+rVV10": -7.1, "r²SCAN": -6.9, "PBEsol": -7.6, "LDA": -8.2, "methods_agree_on_the_sign": "yes"}}, "r²SCAN+rVV10_structure_at_the_top_by_the_layered_hexagonal_structure": {"cell_A": [[10.135, 0.0, 0.0], [0.0, 11.703, 0.0], [0.0, 0.0, 8.729]], "fractional_positions": {"Al": "0.9987 0.0111 0.9659; 0.1608 0.2545 0.9623; 0.9978 0.1641 0.2221; 0.9941 0.0071 0.4734; 0.1571 0.2492 0.4760; 0.9945 0.1738 0.7165; 0.1571 0.9215 0.2232; 0.9899 0.4984 0.4887; 0.9914 0.6650 0.6977; 0.1580 0.9203 0.7168; 0.3281 0.1680 0.2217; 0.5026 0.4117 0.2214; 0.5069 0.2480 0.4683; 0.3326 0.4929 0.9637; 0.5048 0.7416 0.9620; 0.5052 0.9164 0.2227; 0.5089 0.7487 0.4798; 0.5086 0.9126 0.7188; 0.8352 0.2501 0.9578; 0.6738 0.1628 0.2294; 0.6724 0.9973 0.4704; 0.8328 0.2504 0.4802; 0.6739 0.1650 0.7130; 0.8411 0.9181 0.2266; 0.6717 0.4968 0.4536; 0.8325 0.7509 0.4673; 0.6783 0.6624 0.7194; 0.8379 0.9177 0.7140", "Sc": "0.1620 0.4153 0.2282; 0.9989 0.4900 0.9435; 0.1574 0.7525 0.9765; 0.1568 0.7529 0.4679; 0.3327 0.9962 0.9728; 0.5063 0.2514 0.9808; 0.3374 0.9998 0.4715; 0.3285 0.1739 0.7213; 0.5192 0.4177 0.7286; 0.3362 0.6656 0.2228; 0.3349 0.4896 0.4832; 0.3316 0.6659 0.7234; 0.6734 0.9989 0.9725; 0.8348 0.4126 0.2281; 0.8343 0.7501 0.9746; 0.6692 0.6660 0.2239", "Be": "0.1541 0.4085 0.6848; 0.9948 0.6746 0.2429; 0.8345 0.4174 0.7024; 0.6405 0.5120 0.9896", "N": "0.9976 0.0048 0.2320; 0.1607 0.2381 0.2355; 0.9940 0.1679 0.4840; 0.1466 0.4126 0.4783; 0.9971 0.0068 0.7262; 0.1503 0.2619 0.7215; 0.9983 0.1733 0.9733; 0.1722 0.4126 0.9884; 0.1482 0.7536 0.2262; 0.9843 0.6591 0.4825; 0.1527 0.9274 0.4777; 0.9903 0.4980 0.7140; 0.1472 0.7554 0.7270; 0.1516 0.9257 0.9814; 0.3358 0.9987 0.2278; 0.5030 0.2457 0.2343; 0.3332 0.1805 0.4745; 0.5197 0.4094 0.4810; 0.3339 0.9879 0.7261; 0.5149 0.2434 0.7281; 0.3210 0.1738 0.9826; 0.5073 0.4292 0.9810; 0.3436 0.4891 0.2309; 0.5039 0.7595 0.2355; 0.3420 0.6707 0.4803; 0.5161 0.9103 0.4837; 0.3236 0.4865 0.7278; 0.5173 0.7481 0.7259; 0.3394 0.6604 0.9758; 0.5050 0.9003 0.9773; 0.6704 0.9976 0.2360; 0.8361 0.2392 0.2341; 0.6697 0.1629 0.4762; 0.8317 0.4151 0.4713; 0.6732 0.0000 0.7217; 0.8301 0.2582 0.7221; 0.6821 0.1707 0.9847; 0.6588 0.4919 0.2347; 0.8480 0.7545 0.2331; 0.6715 0.6600 0.4859; 0.8365 0.9160 0.4788; 0.8348 0.7523 0.7231; 0.6605 0.6524 0.9726; 0.8494 0.9217 0.9804", "O": "0.9947 0.5238 0.2325; 0.9959 0.6572 0.9757; 0.8309 0.4035 0.9800; 0.6985 0.5036 0.7318"}}, "run_times": ["one route's r²SCAN+rVV10 relaxations and elastic bands in our DFT code, with starts and steps from PET-MAD (96 atoms): 2,259 s on 8 vCPUs (Intel Xeon).", "a search for paths with PET-MAD, and its r²SCAN+rVV10 saddles in our DFT code, 2 runs (96 atoms): 2,624 to 6,376 s each on 16 vCPUs (AMD EPYC, Intel Xeon).", "r²SCAN+rVV10 single points in our DFT code, with a search for lower electronic states and Bader charges (96 atoms): 1,240 s on 8 vCPUs (Intel Xeon).", "the phases, bands and saddle relaxed again in r²SCAN, in our DFT code, with steps from PET-MAD (96 atoms): 642 s on 8 vCPUs (AMD EPYC).", "r²SCAN single points in our DFT code, with a search for lower electronic states (96 atoms): 745 s on 8 vCPUs (Intel Xeon).", "the phases, bands and saddle relaxed again in PBEsol, in our DFT code, with steps from PET-MAD (96 atoms): 1,386 s on 8 vCPUs (Intel Xeon).", "PBEsol single points in our DFT code, with a search for lower electronic states (96 atoms): 73 s on 8 vCPUs (AMD EPYC).", "the phases, bands and saddle relaxed again in LDA, in our DFT code, with steps from PET-MAD (96 atoms): 932 s on 8 vCPUs (Intel Xeon).", "LDA single points in our DFT code, with a search for lower electronic states (96 atoms): 105 s on 8 vCPUs (Intel Xeon).", "HSE06 single points in our DFT code, with a search for lower electronic states (96 atoms): 37 s on one H100.", "r²SCAN+rVV10 single points in our DFT code, with a search for lower electronic states and Berry phases (96 atoms): 324 s on 8 vCPUs (AMD EPYC).", "r²SCAN single points in our DFT code, with a search for lower electronic states and Berry phases (96 atoms): 588 s on 8 vCPUs (Intel Xeon).", "PBEsol single points in our DFT code, with a search for lower electronic states and Berry phases (96 atoms): 127 s on 8 vCPUs (Intel Xeon).", "LDA single points in our DFT code, with a search for lower electronic states and Berry phases (96 atoms): 112 s on 8 vCPUs (Intel Xeon)."]}